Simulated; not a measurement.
{"formula": "CsHgAsO4", "space_group": "P-1", "property": "spin–orbit splittings at the band edges", "method": {"name": "r²SCAN with spin–orbit coupling", "program": "dft", "known_error": "In our tests on 11 semiconductors with no atom heavier than tellurium, r²SCAN's split-off energies were typically 5% under the measured ones (in Carrier and Wei, arXiv:cond-mat/0403409), while its gaps are usually too narrow, and its spin splittings have had only one test against measurement (Sakano et al., arXiv:1205.3005)."}, "notes": ["The bands, and so the gap, were made self-consistent with spin–orbit coupling, with no atom moved.", "The crystal has an inversion, which with time reversal keeps every level twofold, so no band's spins are split.", "Coordinates of k are in the reciprocal axes of the conventional cell.", "The remaining notes are on the crystal's structure and ground state.", "The gap in r²SCAN is typically 20 to 30% too narrow, by our tests."], "values": {"r²SCAN_gap_without_the_coupling_eV": 2.44, "r²SCAN_gap_with_the_coupling_eV": 2.43, "valence_top_at": "zone-boundary point k = (0, 0.5, 0.5)", "conduction_bottom_at": "Γ", "valence_spin_splitting_meV": 0, "valence_spin_splitting_coefficient_α_eV_Å": 0, "conduction_spin_splitting_meV": 0, "conduction_spin_splitting_coefficient_α_eV_Å": 0}, "structure": {"cell": {"a": 5.826, "b": 6.299, "c": 7.86, "alpha": 85.96, "beta": 73.93, "gamma": 86.19}, "sites": [["Cs", "2i", 0.1992, 0.25, 0.0689], ["Hg", "2i", 0.2664, 0.2052, 0.5474], ["As", "2i", 0.2754, 0.7075, 0.3288], ["O", "2i", 0.0541, 0.7323, 0.5256], ["O", "2i", 0.1539, 0.765, 0.1611], ["O", "2i", 0.4358, 0.4761, 0.3154], ["O", "2i", 0.4717, 0.906, 0.3271]], "relaxed_in": "r²SCAN", "starting_structure": "a guess, made by putting other elements into another crystal's structure, and relaxing or resizing it with learned potentials"}, "ground_state": {"method": "r²SCAN", "program": "dft", "energy_above_hull_meV_per_atom": 0, "magnetic_order": "none"}, "notes_on_the_results": {"notes": ["Without the coupling, neither edge is a threefold level that lies clear of the other bands, so no split-off energy is given."]}, "run_times": {"this_property": ["r²SCAN+SOC single point with band energies (14 atoms, 36 k-points, with a search for the band edges over many further k-points): 20 s on 16 vCPUs (Intel Xeon)."]}}